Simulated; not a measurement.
{"formula": "BaPdS2", "space_group": "Cmcm", "property": "relaxed structure and formation energy", "method": {"name": "r²SCAN+rVV10", "program": "dft", "known_error": "On compounds with a large volume per atom in our tests, it missed measured formation enthalpies by 0.06 eV per atom and volumes by 1.7% on average. Its competing phases and elements may have used any of our builds. Put on one zero, their energies agreed within 0.13 meV per atom in nine of ten, but about one magnetic run in fifty ended in another state."}, "notes": ["A learned potential took the relaxation's first steps, and DFT finished it. No distortion of lower symmetry was looked for, except any that an order of spins or orbitals brings, so the crystal may be unstable against one.", "The hull is built from a list of measured and predicted phases of these elements, in the same method. Most of those were relaxed by a learned potential and then loosely by DFT, which in a few left the potential's cell as it was.", "In our tests the cohesive energies of 22 transition metals missed by 0.4 eV per atom on average, and a compound carries its elements' errors in proportion.", "The formation energy is relative to bcc Ba, fcc Pd (ferromagnetic in r²SCAN+rVV10, unlike the real metal; the moments lower that metal by about 10 meV per Pd atom) and orthorhombic S₈."], "caution": "Some of these results are doubtful; see the notes after them.", "structure": {"cell": {"a": 6.782, "b": 10.663, "c": 5.6}, "sites": [["Ba", "4c", 0, 0.3496, 0.25], ["Pd", "4a", 0, 0, 0], ["S", "8g", 0.2374, 0.0965, 0.25]], "relaxed_in": "r²SCAN+rVV10", "before_relaxation": {"source": "a calculated one from the Materials Project", "space_group": "Cmcm", "cell": {"a": 6.834, "b": 10.795, "c": 5.659}, "sites": [["Ba", "4c", 0, 0.3485, 0.25], ["Pd", "4a", 0, 0, 0], ["S", "8g", 0.2355, 0.0943, 0.25]]}}, "values": {"formation_energy_eV_per_atom": -1.444, "energy_above_hull_meV_per_atom": 15, "cohesive_energy_eV_per_atom": 4.65, "band_gap_eV": 0.32, "gap_is_direct": true, "least_direct_gap_eV": 0.32, "density_g_per_cm3": 5.05, "volume_Å3_per_atom": 25.31, "magnetic_order": "none", "dimensions_of_bonding": 3, "is_polar": false, "nearest_neighbours_Å": {"Pd–S": 2.37, "Ba–S": 3.14}, "neighbours": {"Ba": "8 S (2 at 3.14, 2 at 3.18 and 4 at 3.37 Å) [distorted BaS₈ cube]", "Pd": "4 S at 2.37 Å and 2 Pd at 2.80 Å [PdS₄ square, angles 86 to 94°]", "S": "2 Pd at 2.37 Å (72° apart) and 4 Ba (1 at 3.14, 1 at 3.18 and 2 at 3.37 Å)"}, "shortest_distances_of_other_pairs_Å": {"Ba–Pd": 3.98}, "lowest_mixture_of_other_formulas": [{"formula": "BaS", "space_group": "Fm-3m", "share_of_atoms": 0.5, "formation_energy_eV_per_atom": -2.448, "structure_is_from": "the Materials Project"}, {"formula": "PdS", "space_group": "P4_2/m", "share_of_atoms": 0.5, "formation_energy_eV_per_atom": -0.469, "structure_is_from": "the Materials Project"}], "energy_above_that_mixture_meV_per_atom": 15}, "notes_on_the_results": {"notes": ["With a gap as narrow as this crystal's, r²SCAN+rVV10 can put the wrong valley lowest, as it does in Ge.", "Through its 8 S, Ba shares faces with 2 Ba, edges with 6 Ba and 6 Pd, and corners with 4 Ba and 4 Pd. Through its 4 S, Pd shares edges with 6 Ba and 2 Pd, and corners with 4 Ba.", "Learned potentials relaxed some other structures of this formula and put them higher, and DFT didn't calculate them. The nearest is in space group P4/mmm, and is estimated to lie about 155 meV per atom higher.", "The relaxed crystal is itself among the listed phases, one from the Materials Project, and the Materials Project or the COD lists a sample in its space group.", "No moments survive from a start with parallel spins.", "The band gap is direct, at Γ.", "In r²SCAN+rVV10, a gap as narrow as this crystal's is often half the real one, or less."]}, "run_times": {"relaxation_and_ground_state": ["r²SCAN+rVV10 single point, 5 runs (8 atoms): from 8 s (72 k-points, light settings) to 15 s (256 k-points) on 4 vCPUs, summing to 55 s.", "r²SCAN+rVV10 relaxation (8 atoms, 105 k-points, 5 steps): 6 s on 16 vCPUs (Intel Xeon).", "r²SCAN+rVV10 single point with band energies (8 atoms, 120 k-points, bands at 108 k-points): 8 s on 16 vCPUs (AMD EPYC).", "r²SCAN+rVV10 single point with band energies (8 atoms, 120 k-points, bands at 4 k-points): 8 s on 4 vCPUs (AMD EPYC).", "Together these used 7.9 vCPU-minutes."]}}